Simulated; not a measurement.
{"formula": "FePd2Au3", "space_group": "P-1", "property": "magnetic moments under pressure", "method": {"name": "r²SCAN, from cells of slightly less and more volume with the shape and atoms relaxed, at 0 K", "program": "dft", "known_error": "In our tests of r²SCAN on three strongly magnetic metals, the net moment's fall with pressure was within 12% of the measured one in two of them, but three times too small in YFe₂, and in 29 crystals whose d ln m/d ln V was 1 or more, another meta-GGA found no magnetic order in half, and typically differed by a factor of two in the rest."}, "notes": ["The values leave out spin–orbit coupling.", "The remaining notes are on the crystal's structure and ground state.", "r²SCAN puts the magnetic metals Cr, Fe and Co too low in energy beside many of their compounds, so one that has been made can seem unstable, most of all where that element is among its competing phases.", "r²SCAN can give a metal moments that are too large, or that the real one lacks, and can choose the wrong order."], "caution": "The crystal's structure or ground state is in some doubt; see the notes after the results.", "values": {"log_moment_slope_with_log_volume": 0.17, "hydrostatic_bulk_modulus_GPa": 163}, "structure": {"cell": {"a": 4.891, "b": 6.295, "c": 6.351, "alpha": 83.28, "beta": 81.8, "gamma": 81.7}, "sites": [["Fe", "2i", 0.1177, 0.3003, 0.4634], ["Pd", "2i", 0.1239, 0.6201, 0.1414], ["Pd", "2i", 0.3745, 0.8766, 0.3812], ["Au", "2i", 0.1191, 0.9637, 0.7832], ["Au", "2i", 0.368, 0.5424, 0.7042], ["Au", "2i", 0.3739, 0.2114, 0.0457]], "relaxed_in": "r²SCAN", "starting_structure": "a calculated one from the Alexandria database"}, "ground_state": {"method": "r²SCAN", "program": "dft", "energy_above_hull_meV_per_atom": 32, "magnetic_order": "antiferromagnetic", "kind_of_order_is_decided_in_this_method": false}, "notes_on_the_results": {"notes": ["With 2% less and more volume (steps of 0.02 in ln V), and the shape and atoms relaxed, in the same magnetic order, the pressure changes by +3.44 and −3.07 GPa, which is a bulk modulus of 163 GPa. Each 1% of volume changes a by 0.33%, b by 0.33% and c by 0.37%, and the angles too.", "The integral of the spin density's size, which is 0.69 μB per atom, changes by −0.37% when squeezed and by +0.33% when stretched, so d ln m/d ln V is 0.17.", "The remaining notes are on the crystal's structure and ground state.", "The magnetic order is undecided, since the lowest states are too close to rank with confidence."]}, "run_times": {"this_property": ["r²SCAN relaxation in a fixed cell, 11 runs (24 atoms, 240 k-points, spin-polarised): from 97 s (1 step) to 2.1 min (3 steps) on 16 vCPUs (AMD EPYC), summing to 21 min."]}}